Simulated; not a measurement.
{"formula": "Li3PO4", "space_group": "Pmn2_1", "property": "spontaneous polarisation and its reversal", "method": {"name": "r²SCAN, by the Berry phase along a path from a relaxed non-polar structure, at 0 K", "program": "The DFT code, with our own scripts for that structure, the path, the branch and the barrier", "known_error": "No measurement tests this route's polarisation, but those of 22 ferroelectric phases were typically 28% from the measured ones in our tests."}, "notes": ["The polarisation by this route is the change from the reference, a non-polar structure halfway to the reversed crystal, on the one branch that the Berry phase follows over 10 points of a path from there to the crystal, which are interpolated and not relaxed. It is the charge that this route carries, and one that moves other atoms, or turns whole molecules, can give another size or the opposite sign.", "The reference was relaxed with its symmetry held, and is given with its own axes, origin and order of sites.", "The reference is the top of the path. Another route could be easier.", "Of five far references that were found, DFT was given only the two that a learned potential, PET-OMat, chose after relaxing each itself. No value here is the potential's.", "References were sought only in the crystal's primitive cell. An antipolar order that needs a larger cell wasn't tried, and could lie far lower, even below the crystal.", "The remaining notes are on the crystal's structure and ground state.", "The gap in r²SCAN is typically 20 to 30% too narrow, by our tests."], "caution": "Some of these results are doubtful; see the notes after them.", "values": {"spontaneous_polarisation_μC_per_cm2": null, "switching_barrier_upper_bound_meV_per_atom": 111, "polar_well_depth_upper_bound_meV_per_atom": 111, "ideal_switching_field_upper_bound_MV_per_cm": null, "polarisation_by_this_route_μC_per_cm2": 3.7, "its_components_along_the_axes_μC_per_cm2": {"c": -3.7}, "quanta_between_branches_μC_per_cm2": {"c": 50.5}, "shifts_along_the_polarisation_Å": {"Li1": 0.05, "Li2": 0.04, "P": 0.01, "O1": 0.5, "O2": -0.4, "O3": -0.05}, "reference_band_gap_eV": 6.25, "reference_energy_above_the_crystal_meV_per_atom": 111, "reference_structure": {"space_group": "P2_1/m", "cell": {"a": 5.103, "b": 5.284, "c": 5.672, "beta": 91.31}, "sites": [["Li", "2e", 0.0727, 0.25, 0.1713], ["Li", "2e", 0.6155, 0.25, 0.9375], ["Li", "2e", 0.6393, 0.25, 0.4106], ["P", "2e", 0.1555, 0.25, 0.6984], ["O", "2e", 0.2769, 0.25, 0.4552], ["O", "2e", 0.857, 0.25, 0.687], ["O", "4f", 0.2532, 0.0147, 0.8415]]}}, "structure": {"cell": {"a": 6.086, "b": 5.213, "c": 4.83}, "sites": [["Li", "2a", 0, 0.1581, 0], ["Li", "4b", 0.2473, 0.3272, 0.5009], ["P", "2a", 0, 0.8254, 0.509], ["O", "2a", 0, 0.1065, 0.4072], ["O", "2a", 0, 0.8198, 0.8285], ["O", "4b", 0.2082, 0.6865, 0.4026]], "relaxed_in": "r²SCAN", "starting_structure": "a measured one from the Crystallography Open Database"}, "ground_state": {"method": "r²SCAN", "program": "dft", "energy_above_hull_meV_per_atom": 0, "magnetic_order": "none"}, "notes_on_the_results": {"notes": ["The polarisation is given as this route's and not as the crystal's, since another route gives a much larger one, and a strong field might favour that. On this route the covalently bonded groups keep their own atoms, while on that one they exchange atoms.", "The shifts of the crystal's sites run from the reference to the crystal, and are measured from the mean of the O atoms. The largest shift in any direction is 0.99 Å, of O.", "No switching field is given, since the polarisation, as interpolated over 8 even steps, grows only slowly along part of the path, or falls there.", "The path has a gap at every point that was calculated.", "Another reference, in space group Pmmn, lies 122 meV per atom above the crystal. Its unrelaxed path's barrier is 122 meV per atom. It gives the same polarisation.", "Another reference, in space group Pmmn, lies 261 meV per atom above the crystal. Its unrelaxed path's barrier is 261 meV per atom. By that route the polarisation would be 97.3 μC/cm² along +c, since other atoms end in other places, and so more or less charge is carried across the crystal.", "Another reference, in space group I4/mmm, lies 516 meV per atom above the crystal. Its unrelaxed path's barrier is 516 meV per atom. By that route the polarisation would be 97.3 μC/cm² along +c, since other atoms end in other places, and so more or less charge is carried across the crystal.", "The search went on to far references, which take a large shear, or a shift of over 1.2 Å for some atom or 0.56 Å as a root mean square. Their paths' values are printed only for comparison, since a real crystal may well not switch by so long a route.", "A far one, in space group Cmcm, lies 305 meV per atom above the crystal. Its unrelaxed path's barrier is 305 meV per atom, and it carries 97.3 μC/cm².", "A far one, in space group Pmna, lies 608 meV per atom above the crystal. Its unrelaxed path's barrier is 608 meV per atom, and it carries 54.2 μC/cm².", "References in which each separate covalent group keeps its own atoms were tried too."]}, "run_times": {"this_property": ["r²SCAN relaxation, 12 runs (16 atoms): from 6 s (72 k-points, 2 steps) to 69 s (72 k-points, 10 steps) on 4 vCPUs, summing to 4.2 min.", "r²SCAN single point, 7 runs: from 4 s (8 atoms, 600 k-points) to 45 s (16 atoms, 250 k-points) on 4 vCPUs, summing to 2.3 min.", "r²SCAN single point with band energies, 12 runs: from 5 s (8 atoms, 147 k-points, bands at 10 k-points) to 12 s (16 atoms, 54 k-points, bands at 127 k-points) on 4 vCPUs, summing to 94 s.", "r²SCAN single point with band energies, 2 runs (16 atoms, 72 k-points): 6 s (bands at 115 k-points) and 7 s (bands at 96 k-points) on 16 vCPUs (AMD EPYC).", "r²SCAN single point with Berry-phase polarisation, 54 runs (16 atoms): from 13 s to 93 s (both of those: 5×5×5 k-mesh) on 4 vCPUs, summing to 33 min.", "The learned potential PET-OMat, screening of polarisation-switching paths (16 atoms, 5 paths): 32 s on 4 vCPUs (AMD EPYC).", "Together these used 2.8 vCPU-hours."]}}